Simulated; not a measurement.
{"formula": "La3Ga5NbO14", "space_group": "C2", "property": "dielectric response", "method": {"name": "r²SCAN finite displacements for the vibrations and the Born charges, by forces and Berry phases, and HSE06 perturbation theory for the electronic permittivity, at 0 K, in its magnetic order", "program": "dft", "known_error": "In our tests of this method on magnetic insulators in which HSE06 gave a value, most of them with a U, the electronic permittivity was typically 5% from the measured one (12 crystals, whose mean errors reached 10%), and the static one typically 7% (15, many measured at room temperature, whose mean errors reached 21%), but no tested crystal had a moment on a 4d or 5d metal."}, "notes": ["Perturbation theory here doesn't take r²SCAN with spin, so the electronic permittivity is HSE06's, on the same structure.", "The indices and the reflectance, at normal incidence, hold well below the gap and above the vibrations, and the polarisability is by Clausius and Mossotti's relation. A single permittivity is a mean over directions, and the single index and the reflectance follow from the mean electronic permittivity. The principal indices are listed lowest first, and the birefringence is their spread.", "Tensors have x along a and y in the plane of a and b, and a Born tensor is that of the atom at its site's listed position, with a row for each direction of the field. An element's sites are numbered in the structure's order.", "The listed frequencies are harmonic, at Γ and transverse, with each degenerate set given once. Stability away from Γ wasn't calculated.", "The remaining notes are on the crystal's structure and ground state.", "r²SCAN can choose the wrong magnetic order, or give one to a crystal that really has none."], "caution": "Some of these results are doubtful; see the notes after them.", "structure": {"cell": {"a": 14.369, "b": 8.181, "c": 5.2, "beta": 90.91}, "sites": [["La", "2a", 0, 0, 0], ["La", "4c", 0.2134, 0.3644, 0.9863], ["Ga", "2b", 0, 0.3339, 0.5], ["Ga", "4c", 0.1237, 0.6884, 0.5052], ["Ga", "4c", 0.1636, 0.0756, 0.4686], ["Nb", "2a", 0, 0.5877, 0], ["O", "4c", 0.0434, 0.7634, 0.7536], ["O", "4c", 0.0704, 0.1931, 0.3007], ["O", "4c", 0.0766, 0.4423, 0.7298], ["O", "4c", 0.1128, 0.5493, 0.2205], ["O", "4c", 0.1544, 0.8751, 0.3071], ["O", "4c", 0.1662, 0.0811, 0.8163], ["O", "4c", 0.2332, 0.6593, 0.6954]], "relaxed_in": "r²SCAN", "starting_structure": "a calculated one from the Materials Project"}, "values": {"static_permittivity": null, "electronic_permittivity": 3.82, "ionic_permittivity": null, "refractive_index": 1.95, "principal_refractive_indices": [1.931, 1.935, 1.995], "birefringence": 0.064, "reflectance_below_the_gap": 0.104, "electronic_polarisability_Å3_per_formula_unit": 35.3, "static_permittivity_tensor": null, "electronic_permittivity_tensor": [[3.73, 0, -0.02], [0, 3.74, 0], [-0.02, 0, 3.98]], "born_charges_e": [{"site": "La1", "mean": 4.22, "tensor": [[3.96, 0, 0.17], [0, 4.97, 0], [0.19, 0, 3.72]]}, {"site": "La2", "mean": 4.18, "tensor": [[4.56, -0.38, -0.11], [-0.34, 4.33, -0.14], [-0.02, -0.1, 3.67]]}, {"site": "Ga1", "mean": 3.02, "tensor": [[2.53, 0, -0.1], [0, 3.28, 0], [0.1, 0, 3.25]]}, {"site": "Ga2", "mean": 3.12, "tensor": [[2.98, 0.41, 0.16], [0.34, 2.76, -0.34], [-0.06, 0.01, 3.62]]}, {"site": "Ga3", "mean": 2.7, "tensor": [[2.59, -0.07, -0.01], [0.08, 2.56, 0.04], [-0.06, -0.04, 2.96]]}, {"site": "Nb", "mean": 4.33, "tensor": [[4.8, 0, 0.52], [0, 3.03, 0], [1.29, 0, 5.15]]}, {"site": "O1", "mean": -2.12, "tensor": [[-1.8, -0.09, 0.54], [-0.18, -2.45, 0.27], [0.32, 0.11, -2.11]]}, {"site": "O2", "mean": -2.23, "tensor": [[-2.16, 0.32, -0.17], [0.2, -2.37, -0.44], [-0.12, -0.4, -2.16]]}, {"site": "O3", "mean": -2.25, "tensor": [[-2.25, 0.22, -0.25], [0.41, -2.05, -0.7], [-0.36, -0.48, -2.46]]}, {"site": "O4", "mean": -2.51, "tensor": [[-2.78, 0.33, -0.61], [0.45, -1.74, -0.3], [-0.84, -0.41, -3.0]]}, {"site": "O5", "mean": -2.23, "tensor": [[-2.13, -0.21, 0.43], [-0.21, -2.4, 0.09], [0.41, 0.16, -2.17]]}, {"site": "O6", "mean": -2.24, "tensor": [[-2.11, 0.04, -0.02], [-0.17, -2.27, -0.04], [-0.04, 0, -2.34]]}, {"site": "O7", "mean": -2.21, "tensor": [[-2.55, 0.01, -0.26], [0.1, -2.0, -0.28], [-0.02, -0.3, -2.08]]}], "infrared_active_frequencies_cm-1": [35, 66, 75, 91, 92, 96, 104, 108, 117, 119, 121, 142, 150, 153, 168, 173, 179, 179, 185, 192, 207, 207, 222, 227, 233, 237, 246, 260, 261, 270, 272, 282, 303, 305, 311, 312, 338, 345, 349, 349, 394, 432, 444, 456, 468, 490, 493, 500, 505, 539, 546, 555, 562, 595, 606, 627, 632, 649, 653, 657, 663, 682, 701, 709, 732, 746], "permittivity_that_each_adds": null, "other_optical_frequencies_cm-1": [], "highest_polar_longitudinal_frequency_cm-1": 746}, "ground_state": {"method": "r²SCAN", "program": "dft", "energy_above_hull_meV_per_atom": 44, "magnetic_order": "ferromagnetic", "kind_of_order_is_decided_in_this_method": false}, "notes_on_the_results": {"notes": ["The static permittivity is too unsure to count as a result. It rests on a polar vibration so soft, at 35 cm⁻¹, that a small error in the forces would change it by more than a fifth. As calculated, the static permittivity would be 19.9 along b, and from 22.2 to 60.2 in the plane of a and c, with a mean of 34.1. The polar vibrations' mean frequency, weighted by what each adds and taken over inverse squares, is only roughly 46 cm⁻¹.", "The lowest optical vibration's kinetic energy is 63% O and 27% La, and the highest one's 95% O.", "In this method a strain lowers the structure's energy, so it is mechanically unstable, and these values are for it undistorted.", "Where the gap without exact exchange is narrow or closed, as it is here, HSE06's electronic permittivity can be far off.", "For comparison, the crystal was relaxed again and calculated wholly in PBEsol, with a U of 3.5 eV on Nb. Its volume there is 1.2% smaller. Its gap on the k-mesh is then 1.58 eV. That gives a mean electronic permittivity of 4.35 and no firm static one, with the lowest vibration at 29 cm⁻¹. That relaxation, and any run in PBEsol with phonons or Berry phases, count in this record's times, but not in its values.", "The remaining notes are on the crystal's structure and ground state.", "The crystal's relaxation began in space group P321 with 23 atoms in the primitive cell, and didn't keep that symmetry.", "The magnetic order is undecided, since the lowest states are too close to rank with confidence.", "The gap depends on the order: in r²SCAN and on the same k-points, another state, with opposed spins and no net moment, has a gap that is 0.08 eV wider.", "Without a U, the gap in r²SCAN of a compound with moments on an open d shell can be several times too narrow."]}, "run_times": {"this_property": ["r²SCAN finite-difference Γ-point phonons with their ground state, 2 runs (23 atoms, spin-polarised): 50 min (72 k-points) and 2.7 h (300 k-points) on 16 vCPUs (Intel Xeon).", "r²SCAN single point with Berry-phase polarisation, 70 runs (23 atoms, 175 k-points, spin-polarised): 48 s to 4.1 min each on 16 vCPUs, summing to 2.3 h.", "HSE06 single point (23 atoms, 24 k-points, spin-polarised): 1.8 min on 16 vCPUs (Intel Xeon).", "HSE06 DFPT permittivity and Born charges with their ground state (23 atoms, 24 k-points, further k-points of its own for the field's response, spin-polarised): 30 min on 32 vCPUs (Intel Xeon).", "PBEsol+U single point, 4 runs (spin-polarised): from 25 s (46 atoms, 20 k-points) to 2.0 min (46 atoms, 72 k-points) on 16 vCPUs (Intel Xeon), summing to 4.0 min.", "PBEsol+U search for the lowest filling of the orbitals (46 atoms, 6 k-points, spin-polarised, light settings): 3.6 min on 16 vCPUs (Intel Xeon).", "PBEsol+U relaxation (46 atoms, 20 k-points, spin-polarised, 8 steps): 66 s on 16 vCPUs (Intel Xeon).", "PBEsol+U single point with band energies, 2 runs (23 atoms, 147 k-points, spin-polarised): 58 s (bands at 44 k-points) and 81 s (bands at 90 k-points) on 16 vCPUs (Intel Xeon).", "PBEsol+U DFPT Γ-point phonons, permittivity and Born charges with their ground state (23 atoms, 48 k-points, further k-points of its own for the field's response, spin-polarised): 7.3 min on 16 vCPUs (Intel Xeon).", "PBEsol+U DFPT Γ-point phonons with their ground state (23 atoms, 192 k-points, spin-polarised): 21 min on 16 vCPUs (Intel Xeon).", "Together these used 120 vCPU-hours."]}}